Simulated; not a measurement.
{"formula": "Hf6CN5", "space_group": "C2/m", "property": "relaxed structure and formation energy", "method": {"name": "r²SCAN", "program": "dft", "known_error": "On compounds other than oxides and halides in our tests, it missed measured formation enthalpies by 0.06 eV per atom and volumes by 1.6% on average. Its competing phases and elements may have used any of our builds. Put on one zero, their energies agreed within 0.13 meV per atom in nine of ten, but about one magnetic run in fifty ended in another state."}, "notes": ["A learned potential took the relaxation's first steps, and DFT finished it. No distortion of lower symmetry was looked for, except any that an order of spins or orbitals brings, so the crystal may be unstable against one.", "The values with spin–orbit coupling rest on a further run, with no atom moved. All the others leave it out.", "The hull is built from a list of measured and predicted phases of these elements, in the same method. Most of those were relaxed by a learned potential and then loosely by DFT, which in a few left the potential's cell as it was.", "In our tests the cohesive energies of 22 transition metals missed by 0.4 eV per atom on average, and a compound carries its elements' errors in proportion.", "The states at the Fermi level are averaged over about 0.1 eV.", "A label such as Hf1 counts that element's sites, in the structure's order.", "The formation energy is relative to hcp Hf, graphite and N₂ molecules.", "Our list of phases has no other structure of this formula, so none was compared."], "structure": {"cell": {"a": 5.568, "b": 9.648, "c": 5.569, "beta": 109.5}, "sites": [["Hf", "4i", 0.2466, 0, 0.7565], ["Hf", "8j", 0.2462, 0.1638, 0.2484], ["C", "2a", 0, 0, 0], ["N", "2d", 0, 0.5, 0.5], ["N", "4g", 0, 0.3328, 0], ["N", "4h", 0, 0.1662, 0.5]], "relaxed_in": "r²SCAN", "before_relaxation": {"source": "a calculated one from the Alexandria database", "space_group": "C2/m", "cell": {"a": 5.577, "b": 9.667, "c": 5.585, "beta": 109.34}, "sites": [["Hf", "4i", 0.2477, 0, 0.7555], ["Hf", "8j", 0.2466, 0.1645, 0.2487], ["C", "2a", 0, 0, 0], ["N", "2d", 0, 0.5, 0.5], ["N", "4g", 0, 0.3327, 0], ["N", "4h", 0, 0.1664, 0.5]]}}, "values": {"formation_energy_eV_per_atom": -1.79, "energy_above_hull_meV_per_atom": 11, "cohesive_energy_eV_per_atom": 7.6, "band_gap_eV": 0.0, "states_at_fermi_level_per_eV_per_atom": 0.25, "unenhanced_sommerfeld_coefficient_mJ_per_K2_per_mol_of_atoms": 0.59, "density_g_per_cm3": 13.58, "volume_Å3_per_atom": 11.75, "magnetic_order": "none", "formation_energy_with_spin_orbit_eV_per_atom": -1.785, "band_gap_with_spin_orbit_eV": 0.0, "states_at_fermi_level_with_spin_orbit_per_eV_per_atom": 0.24, "dimensions_of_bonding": 3, "is_polar": false, "nearest_neighbours_Å": {"Hf–C": 2.23, "Hf–N": 2.26}, "neighbours": {"Hf1": "1 C at 2.23 Å, 5 N (2 at 2.27, 2 at 2.28 and 1 at 2.32 Å) and 12 Hf (4 at 3.16, 1 at 3.20 and 7 at 3.24 Å) [HfCN₅ octahedron]", "Hf2": "1 C at 2.24 Å, 5 N at 2.26 to 2.31 Å and 12 Hf at 3.16 to 3.25 Å [HfCN₅ octahedron]", "C": "6 Hf (2 at 2.23 and 4 at 2.24 Å)", "N1": "6 Hf (4 at 2.27 and 2 at 2.32 Å)", "N2": "6 Hf (2 at 2.27 and 4 at 2.28 Å)", "N3": "6 Hf (2 at 2.26, 2 at 2.28 and 2 at 2.31 Å)"}, "lowest_mixture_of_other_formulas": [{"formula": "HfN", "space_group": "P6_3/mmc", "share_of_atoms": 0.667, "formation_energy_eV_per_atom": -1.918, "structure_is_from": "OQMD"}, {"formula": "Hf2CN", "space_group": "I4_1/amd", "share_of_atoms": 0.333, "formation_energy_eV_per_atom": -1.568, "structure_is_from": "our own calculations"}], "energy_above_that_mixture_meV_per_atom": 11}, "notes_on_the_results": {"notes": ["Through its 1 C and 5 N, each Hf shares edges with 12 Hf, and corners with 6 Hf (Hf–C/N–Hf 178 to 180°).", "The HfN in the mixture lies 39 meV per atom below a measured form, which is in space group Fm-3m (COD 1539063).", "The relaxed crystal is itself among the listed phases, one from Alexandria.", "No lower state came from starting with parallel spins."]}, "run_times": {"relaxation_and_ground_state": ["The learned potential PET-MAD, first guess at the structure, which DFT may not use (12 atoms): 14 s on 4 vCPUs (Intel Xeon).", "r²SCAN single point, 2 runs (12 atoms): 14 s (4×4×4 k-mesh, spin-polarised) and 18 s (294 k-points, light settings) on 4 vCPUs (AMD EPYC).", "r²SCAN single point, 3 runs (12 atoms): from 11 s (294 k-points, spin-polarised, light settings) to 14 s (600 k-points) on 16 vCPUs (AMD EPYC), summing to 38 s.", "r²SCAN relaxation, 2 runs (12 atoms): 14 s (256 k-points, 6 steps) and 21 s (600 k-points, 5 steps) on 16 vCPUs (AMD EPYC).", "r²SCAN single point with band energies (12 atoms, 288 k-points, bands at 452 k-points): 21 s on 16 vCPUs (AMD EPYC).", "r²SCAN single point with density of states (12 atoms, 135 k-points, 1,080-point k-mesh for the density of states): 13 s on 16 vCPUs (AMD EPYC).", "r²SCAN+SOC single point with density of states (12 atoms, 135 k-points, 1,080-point k-mesh for the density of states): 38 s on 16 vCPUs (AMD EPYC).", "Together these used 42 vCPU-minutes."]}}